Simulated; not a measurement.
{"material": "amorphous SiO₂/largely crystalline HfO₂ with an oxide layer of 50% Ta and 50% W, at 3.6×10¹⁴ cations/cm²", "family": "thinner and thicker dipole layers between amorphous silica and largely crystalline hafnia", "design": {"dopant": "W", "codopant": "Ta", "share": 50, "cations": 4}, "added_cations_1e14_per_cm2": {"Ta": 1.81, "W": 1.81}, "method": "Learned potentials made this structure. NEP89 quenched the two films, and PET-MAD relaxed them, and then, with every mass set to 25 u, melted the middle of the stack at 5000 K, held it at 3200 K for 4.5 ps, cooled it to 1400 K in 9 ps and then to 100 K, and relaxed it. r²SCAN at 500 eV (PAW, Γ point, dipole correction) then relaxed it for up to 12 steps, towards 0.12 eV/Å. Atoms tagged 0 stayed where the potentials put them, and those tagged 2 moved as one body. The undoped stacks' and crystalline oxides' values were calculated beforehand in the DFT code, with the same PAW files. A threshold shift is the vacuum step of a blank, which is the same stack with a layer of HfO₂, less this stack's. The blank's layer has as many cations as this one. What HSE06 adds to the blank is taken from a blank with eight. No cell was tested for whether bonds still join the silica to the hafnia.", "check_against_measurements": "At this dose the method failed its check. With La, Al and Y, mean shifts from the blank were 0.165 V off, where predicting no shift gives 0.166, though the three came out in the measured order. From the stack with no layer, which wasn't the check's zero, they were 0.05 V off. The measured values were interpolated or scaled from other doses, and the other elements and quantities are unchecked at this one. Measured with Ta alone, in other stacks: about +0.1 V from a cap of unknown dose (Sato et al., VLSI Symposium 2008). No measured shift was compared for W.", "limits": "There is no silicon channel, gate metal or fixed charge, and the layer was put at the interface by hand. The potentials have no explicit long-range electrostatics. PET-MAD's energies favour large dipoles more than r²SCAN's do, so it probably exaggerates differences between layers. The slab's free faces can set its gap. The melt's height is fixed by an assumed volume for each oxide, which the added thickness mostly repeats.", "note": "This is one small glass. Its step scatters from glass to glass by 0.6 to 1.2 V, depending on the layer, so only the mean of many is a prediction. A state's shares are as the DFT code divides it among the atoms, and another division would give other shares.", "zero_of_the_shifts": "The blank only adds HfO₂ to HfO₂, which should shift nothing, yet its vacuum step lies 0.21 ± 0.05 V from that of the stack with no layer, for an unknown cause. So the zero of these shifts is unsure by about that much, and those from the blank were mostly more negative than the measured ones. This layer's mean shift is negative from the blank and positive from the stack with no layer, so the calculation doesn't show which way it moves a threshold.", "threshold_shift_of_all_cells_V": {"mean": -0.165, "standard_error": 0.078, "cells": 126, "mean_from_the_stack_with_no_layer": 0.047}, "r2SCAN": {"vacuum_step_hafnia_less_silica_eV": -0.912, "slab_gap_eV": 3.011, "highest_filled_state_shares": {"O": 0.96, "Si": 0.0, "Hf": 0.03, "W": 0.0, "Ta": 0.0}, "lowest_empty_state_shares": {"O": 0.38, "Si": 0.01, "Hf": 0.05, "W": 0.56, "Ta": 0.0}, "threshold_shift_V": -0.703, "largest_force_left_eV_per_angstrom": 0.069, "dopants": {"Ta": {"effective_coordination_number": 4.74, "oxygen_bond_angstrom": 1.914, "share_of_its_oxygens_on_Si": 0.5, "share_of_its_oxygens_on_Hf": 0.6}, "W": {"effective_coordination_number": 5.26, "oxygen_bond_angstrom": 1.887, "share_of_its_oxygens_on_Si": 0.1, "share_of_its_oxygens_on_Hf": 0.8}}, "Si_O_Si_bridges": 42, "oxygens_on_one_Si": 12, "O_O_bonds": 0}, "structure_from_the_learned_potentials": {"cell_angstrom": [10.5, 10.5, 28.0], "elements": "O O Si O O O O Si O O O Si O O O Si O Si Si O O O O O O O Si O Si Si O O O Si O O Si O Si O Si O O O O Si O O Si O Si O O O O Si O O Si O O Si Si O O Si Si O Si Si O O O O Hf O O O O O O O O O Hf Hf O Hf Hf O O Hf O Hf O O O Hf O Hf Hf O O O O O O Hf Hf O O O Hf Hf O O Hf O Hf O O Hf O O O Hf O O O O Hf Hf O Hf O O O Hf O O O O Hf Hf O O O O O W O O O O Ta Ta O O W", "tags": "100010011000011001001011001001101010111110011001111100111000010011110011221211122212221211122112112121212221221112121211222212211112221121112121111111111111111", "positions_angstrom": [[6.541, 9.52, 9.546], [10.329, 9.98, 5.269], [3.38, 1.358, 5.972], [6.757, 5.049, 8.166], [0.862, 9.252, 9.664], [6.169, 8.656, 5.468], [4.841, 9.188, 7.651], [4.783, 7.231, 11.059], [0.769, 0.217, 16.992], [3.032, 5.545, 5.044], [8.821, 7.913, 5.345], [7.364, 7.682, 6.012], [7.902, 3.769, 6.197], [7.701, 7.243, 9.981], [2.776, 2.362, 9.978], [0.332, 0.782, 6.087], [10.494, 8.426, 7.377], [4.05, 2.117, 8.965], [10.331, 9.633, 8.466], [9.469, 2.91, 8.193], [6.51, 3.926, 10.561], [4.723, 3.605, 8.793], [4.999, 6.033, 9.952], [4.712, 0.742, 9.572], [10.488, 4.592, 6.489], [1.016, 7.548, 5.078], [10.019, 3.796, 9.531], [3.54, 8.05, 5.706], [9.413, 3.357, 6.632], [6.767, 6.196, 12.878], [1.147, 10.352, 14.534], [0.295, 0.471, 7.691], [10.061, 2.952, 10.9], [10.304, 8.426, 5.747], [6.091, 7.395, 12.024], [1.853, 0.997, 5.651], [2.257, 6.159, 12.16], [8.198, 5.858, 12.195], [0.785, 8.272, 10.951], [1.688, 5.81, 16.749], [0.959, 0.062, 12.959], [9.912, 2.078, 5.765], [6.963, 6.157, 5.708], [5.622, 1.76, 17.877], [0.928, 4.451, 8.952], [3.625, 4.202, 5.81], [1.872, 6.428, 7.209], [3.74, 6.762, 12.191], [7.671, 8.529, 9.034], [4.305, 8.585, 10.258], [5.753, 4.717, 9.376], [1.667, 6.918, 10.846], [3.558, 1.579, 7.579], [3.666, 2.724, 5.12], [2.064, 1.259, 12.589], [4.995, 9.659, 9.217], [3.651, 5.806, 15.185], [4.324, 0.111, 5.505], [2.386, 6.914, 5.725], [5.187, 4.408, 6.177], [7.48, 7.823, 7.612], [8.814, 6.436, 10.806], [4.714, 9.126, 6.05], [2.556, 3.998, 7.033], [9.825, 7.635, 11.199], [6.141, 3.48, 12.076], [0.676, 9.514, 15.828], [1.285, 9.185, 12.192], [6.7, 4.818, 6.554], [1.29, 4.928, 7.445], [9.24, 5.203, 9.876], [8.873, 9.6, 9.069], [6.389, 5.828, 22.892], [1.139, 8.582, 21.131], [6.958, 1.949, 16.187], [1.13, 5.854, 20.94], [7.358, 2.635, 12.618], [4.62, 4.628, 17.422], [8.398, 0.547, 17.324], [4.642, 8.584, 21.12], [4.641, 0.609, 20.935], [6.389, 0.578, 22.887], [3.187, 7.143, 18.238], [2.886, 5.829, 22.886], [9.891, 9.702, 21.429], [8.137, 1.865, 22.524], [4.465, 9.595, 17.143], [8.137, 7.114, 22.522], [9.776, 2.043, 16.716], [2.875, 4.37, 19.284], [0.515, 2.299, 18.609], [4.639, 1.867, 22.518], [4.637, 3.332, 21.129], [4.959, 6.277, 18.792], [0.154, 3.654, 13.683], [9.888, 8.267, 22.956], [8.788, 1.9, 14.952], [8.147, 9.475, 18.47], [6.386, 8.269, 22.944], [8.265, 7.45, 15.848], [4.638, 7.119, 22.513], [6.381, 9.917, 19.338], [6.386, 3.019, 22.953], [9.734, 8.87, 15.698], [1.134, 3.33, 21.129], [9.886, 5.825, 22.892], [8.145, 8.579, 21.131], [9.343, 2.466, 12.867], [9.884, 4.449, 21.422], [9.885, 3.017, 22.949], [8.264, 3.101, 17.25], [6.943, 6.286, 14.471], [0.649, 5.124, 14.936], [2.885, 4.45, 21.422], [3.129, 1.706, 18.713], [2.892, 8.268, 22.943], [4.58, 0.146, 18.721], [9.892, 0.576, 22.901], [4.57, 3.224, 18.783], [2.706, 9.831, 19.287], [2.886, 3.018, 22.949], [2.892, 9.701, 21.418], [8.144, 0.603, 20.944], [4.64, 5.854, 20.936], [9.893, 4.873, 19.13], [1.137, 1.865, 22.521], [2.893, 0.577, 22.886], [5.808, 0.45, 15.244], [10.118, 9.978, 19.266], [1.827, 8.416, 16.161], [5.614, 5.239, 15.676], [6.388, 4.45, 21.423], [8.135, 3.325, 21.129], [1.135, 7.116, 22.52], [8.915, 7.545, 17.973], [10.027, 0.648, 12.592], [8.136, 5.853, 20.94], [1.094, 4.394, 18.258], [0.6, 3.6, 16.443], [5.961, 3.361, 15.332], [1.134, 0.607, 20.94], [2.379, 4.523, 11.88], [6.395, 9.702, 21.418], [8.075, 5.877, 18.713], [7.252, 5.766, 16.896], [5.076, 7.068, 16.772], [6.972, 8.82, 16.95], [6.583, 7.172, 19.23], [6.206, 4.51, 19.337], [3.149, 7.134, 16.391], [6.999, 8.639, 14.579], [5.794, 4.865, 12.854], [9.573, 6.069, 15.295], [4.135, 8.401, 14.93], [1.232, 0.556, 18.897], [2.836, 2.739, 11.768], [1.431, 6.311, 13.505], [4.66, 2.695, 12.103], [5.62, 9.208, 15.62]]}, "structure_after_r2SCAN": {"cell_angstrom": [10.5, 10.5, 28.0], "elements": "O O Si O O O O Si O O O Si O O O Si O Si Si O O O O O O O Si O Si Si O O O Si O O Si O Si O Si O O O O Si O O Si O Si O O O O Si O O Si O O Si Si O O Si Si O Si Si O O O O Hf O O O O O O O O O Hf Hf O Hf Hf O O Hf O Hf O O O Hf O Hf Hf O O O O O O Hf Hf O O O Hf Hf O O Hf O Hf O O Hf O O O Hf O O O O Hf Hf O Hf O O O Hf O O O O Hf Hf O O O O O W O O O O Ta Ta O O W", "tags": "100010011000011001001011001001101010111110011001111100111000010011110011221211122212221211122112112121212221221112121211222212211112221121112121111111111111111", "positions_angstrom": [[6.542, 9.54, 9.528], [10.329, 9.98, 5.269], [3.38, 1.358, 5.972], [6.757, 5.049, 8.166], [0.867, 9.271, 9.659], [6.169, 8.656, 5.468], [4.841, 9.188, 7.651], [4.832, 7.253, 11.056], [0.84, 0.466, 17.003], [3.032, 5.545, 5.044], [8.821, 7.913, 5.345], [7.364, 7.682, 6.012], [7.902, 3.769, 6.197], [7.738, 7.272, 9.976], [2.781, 2.404, 9.975], [0.332, 0.782, 6.087], [10.494, 8.426, 7.377], [4.045, 2.122, 8.966], [10.331, 9.633, 8.466], [9.469, 2.91, 8.193], [6.546, 3.931, 10.546], [4.723, 3.605, 8.793], [5.022, 6.036, 9.96], [4.698, 0.742, 9.572], [10.488, 4.592, 6.489], [1.016, 7.548, 5.078], [10.022, 3.809, 9.524], [3.54, 8.05, 5.706], [9.413, 3.357, 6.632], [6.834, 6.257, 12.855], [1.28, 10.478, 14.546], [0.295, 0.471, 7.691], [10.06, 3.005, 10.912], [10.304, 8.426, 5.747], [6.154, 7.45, 11.992], [1.853, 0.997, 5.651], [2.317, 6.224, 12.172], [8.244, 5.864, 12.157], [0.814, 8.324, 10.97], [1.77, 6.001, 16.715], [0.999, 0.153, 12.983], [9.912, 2.078, 5.765], [6.963, 6.157, 5.708], [5.675, 2.113, 17.899], [0.941, 4.445, 8.947], [3.625, 4.202, 5.81], [1.872, 6.428, 7.209], [3.808, 6.799, 12.208], [7.674, 8.547, 9.026], [4.321, 8.585, 10.247], [5.762, 4.714, 9.379], [1.733, 6.995, 10.863], [3.558, 1.579, 7.579], [3.666, 2.724, 5.12], [2.098, 1.336, 12.567], [4.994, 9.666, 9.213], [3.769, 6.052, 15.189], [4.324, 0.111, 5.505], [2.386, 6.914, 5.725], [5.187, 4.408, 6.177], [7.48, 7.823, 7.612], [8.858, 6.456, 10.778], [4.714, 9.126, 6.05], [2.556, 3.998, 7.033], [9.871, 7.645, 11.198], [6.178, 3.542, 12.079], [0.722, 9.742, 15.866], [1.279, 9.273, 12.196], [6.7, 4.818, 6.554], [1.29, 4.928, 7.445], [9.264, 5.239, 9.82], [8.869, 9.622, 9.052], [6.476, 6.232, 22.905], [1.226, 8.986, 21.144], [6.984, 2.184, 16.206], [1.218, 6.258, 20.953], [7.379, 2.708, 12.66], [4.72, 4.962, 17.457], [8.431, 0.82, 17.392], [4.73, 8.988, 21.133], [4.728, 1.013, 20.948], [6.476, 0.982, 22.9], [3.276, 7.417, 18.198], [2.973, 6.233, 22.899], [9.978, 10.106, 21.442], [8.224, 2.269, 22.538], [4.575, 9.903, 17.213], [8.225, 7.518, 22.535], [9.787, 2.295, 16.763], [2.942, 4.709, 19.296], [0.564, 2.594, 18.614], [4.726, 2.27, 22.531], [4.724, 3.736, 21.142], [5.099, 6.656, 18.794], [0.141, 3.821, 13.695], [9.976, 8.67, 22.97], [8.82, 2.096, 14.986], [8.197, 9.716, 18.503], [6.474, 8.673, 22.957], [8.318, 7.725, 15.834], [4.726, 7.523, 22.526], [6.457, 10.279, 19.353], [6.474, 3.423, 22.966], [9.75, 9.173, 15.688], [1.222, 3.734, 21.142], [9.973, 6.229, 22.905], [8.232, 8.983, 21.144], [9.362, 2.569, 12.917], [9.971, 4.852, 21.435], [9.972, 3.421, 22.962], [8.285, 3.38, 17.239], [7.039, 6.427, 14.431], [0.646, 5.302, 14.944], [2.972, 4.854, 21.435], [3.183, 2.061, 18.691], [2.979, 8.672, 22.956], [4.664, 0.511, 18.744], [9.979, 0.98, 22.914], [4.632, 3.581, 18.82], [2.802, 10.19, 19.316], [2.973, 3.422, 22.962], [2.979, 10.105, 21.431], [8.231, 1.007, 20.957], [4.727, 6.258, 20.949], [9.991, 5.187, 19.137], [1.224, 2.269, 22.534], [2.98, 0.981, 22.899], [5.869, 0.656, 15.266], [10.186, 10.31, 19.293], [1.79, 8.582, 16.24], [5.712, 5.483, 15.708], [6.476, 4.854, 21.436], [8.222, 3.729, 21.142], [1.223, 7.52, 22.534], [9.028, 7.824, 17.963], [10.054, 0.746, 12.682], [8.223, 6.257, 20.953], [1.17, 4.654, 18.256], [0.624, 3.836, 16.456], [6.005, 3.604, 15.344], [1.221, 1.011, 20.953], [2.411, 4.589, 11.888], [6.482, 10.105, 21.431], [8.188, 6.191, 18.728], [7.324, 6.071, 16.924], [5.166, 7.395, 16.721], [7.058, 9.107, 16.948], [6.715, 7.572, 19.212], [6.297, 4.914, 19.353], [3.198, 7.372, 16.367], [6.941, 8.797, 14.581], [5.846, 4.945, 12.822], [9.624, 6.336, 15.288], [4.059, 8.692, 15.006], [1.299, 0.864, 18.905], [2.875, 2.806, 11.759], [1.509, 6.421, 13.519], [4.698, 2.757, 12.084], [5.63, 9.42, 15.667]]}, "run_times": ["melt and quench of 2 cells with the learned potential PET-MAD, 64 runs (159 atoms): 2,509 to 5,052 s each on 4 vCPUs (AMD EPYC, Intel Xeon).", "r²SCAN relaxation, 128 runs (159 atoms): 104 to 680 s each on 16 vCPUs (AMD EPYC, Intel Xeon).", "HSE06 single point, 4 runs (159 atoms): 399 to 726 s each on 16 vCPUs (AMD EPYC)."]}